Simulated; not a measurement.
{"formula": "Y4Ge3", "space_group": "I-43d", "property": "surface energy and work function", "of": {"face": "(1 0 0)", "termination": "half a plane of Ge, with 2 Y at 0.57 Å beneath it as cut"}, "method": {"name": "r²SCAN on a slab", "program": "dft", "known_error": "In our r²SCAN tests, work functions were 0.2 eV too low on average and up to 0.7 (37 faces of 16 crystals), and five elements' mean surface energies within 21% of measurement; compounds' are untested."}, "notes": ["The surface stress is rough: in our test on one face of a metal, it went from 0.8 to 1.9 N/m with the mesh and the thickness.", "The cut leaves half of one plane on each side, and a face that ends in a whole plane can have very different values.", "The cut breaks 20.4 Y–Ge (2.89 to 3.25 Å) and 5.1 Y–Y (3.47 Å) bonds per nm², for the two new faces together.", "The slab is bare and stoichiometric. A learned potential (PET-OMat) chose its cut and starting positions, from which r²SCAN relaxed it. A reconstruction may have been missed, and no other thickness was tried."], "caution": "Some of these results are doubtful; see the notes after them.", "structure": {"cell": {"a": 8.847}, "sites": [["Y", "16c", 0.0648, 0.0648, 0.0648], ["Ge", "12a", 0.375, 0, 0.25]], "relaxed_in": "r²SCAN", "starting_structure": "a calculated one from the Alexandria database", "slab": {"atoms": 42, "thickness_A": 13.3, "surface_cell": {"a": 8.85, "b": 8.85, "gamma": 90.0}}}, "values": {"surface_energy_J_per_m2": 1.38, "work_function_eV": 2.71, "tensile_surface_stress_averaged_over_directions_N_per_m": 0.2, "outer_atoms_move_out_from_slab_middle_A": {"Ge": -0.58}}, "ground_state": {"method": "r²SCAN", "program": "dft", "energy_above_hull_meV_per_atom": 0, "magnetic_order": "none"}, "notes_on_the_results": {"notes": ["Relaxing moves Y atoms by up to 1.3 Å, so the values are of a face that has rearranged, and may no longer end as it was cut.", "The slab has a gap of 0.13 eV, at whose middle the Fermi level is taken.", "Another cut of this face gives 1.38 J/m², as the mean of its two sides.", "Another cut of this face gives 1.27 J/m², as the mean of its two sides."]}, "run_times": {"this_property": ["The learned potential PET-OMat, first guess at the structure, which DFT may not use (14 atoms): 16 s on 4 vCPUs (Intel Xeon).", "The learned potential PET-OMat, screening and relaxations of candidate slabs, 3 runs (at most 112 atoms): from 60 s (1 face) to 3.7 min (8 faces) on 16 vCPUs (AMD EPYC), summing to 5.9 min.", "r²SCAN relaxation in a fixed cell, 7 runs (cell with vacuum): from 61 s (42 atoms, 15 k-points, 5 steps) to 3.9 min (56 atoms, 15 k-points, 5 steps) on 16 vCPUs (AMD EPYC), summing to 15 min.", "r²SCAN single point, 9 runs: from 59 s (42 atoms, 40 k-points, cell with vacuum) to 4.6 min (56 atoms, 32 k-points, cell with vacuum) on 16 vCPUs, summing to 20 min.", "r²SCAN single point (42 atoms, 40 k-points, cell with vacuum): 6 s on one H100 GPU.", "r²SCAN single point (14 atoms, 735 k-points): 3.2 min on 4 vCPUs (Intel Xeon 6975P-C).", "r²SCAN single point with band energies (42 atoms, 49 k-points, bands at 16 k-points, cell with vacuum): 1.8 min on 16 vCPUs (AMD EPYC).", "Together these used 12 vCPU-hours and 6 s of an H100.", "These runs were for 7 cuts of its faces together."]}}